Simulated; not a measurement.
{"property": "core-level binding energies and their shifts (XPS)", "surface": "amorphous HfO₂ with 6.7 OH per nm²", "species": "SiI4 (silicon tetraiodide), after a reaction on the surface. It is split into I3Si (bonded to the surface's O) and I (bonded to the surface's Hf). Within the adsorbate 1 I–Si bond opened. Within the slab 1 O–H bond opened and 1 O–H bond formed.", "structure_from": "r²SCAN+rVV10 in our DFT code relaxed it, after a search with a learned potential. That search was for the whole adsorbate and met this product on the way, so other products may lie lower, and the barrier to it wasn't calculated. In that functional it lies at -2.43 eV from the clean slab and the free adsorbate.", "series": ["Core levels of the products of the adsorption of the compounds SiX4 on amorphous HfO₂ with 6.7 OH per nm², changing the ligands", "Core levels of the products of the adsorption of the compounds MI4 on amorphous HfO₂ with 6.7 OH per nm², changing the central atom M", "Core levels of the products of the adsorption of SiI4 on hydroxylated amorphous oxides, changing the oxide"], "slab": "The slab was cut from a glass that the learned potential PET-MAD-S 1.6 quenched from the melt, and that r²SCAN+rVV10 relaxed to zero stress. Its lower part is held, and carries three split water molecules. That potential placed the water, and annealed the slab, and r²SCAN+rVV10 then chose among several forms. Here its cell has 63 O, 28 Hf, 14 H, Si and 4 I in all, on 1.19 nm², which makes 0.84 of the added species per nm². This is one patch of 1.2 nm² of one glass, whose sites differ from each other and from other patches'.", "definition": "A binding energy is the energy that takes one electron out of that atom's core shell, with the other electrons relaxed and the nuclei held, as in the main line of an X-ray photoelectron spectrum (XPS). It counts from the clean face's vacuum level, with the substrate's own lines held where they are on the clean face, as spectra are aligned in practice. A measured spectrum counts from the sample's Fermi level, and so lies several eV lower, so it's the distances between the lines here, the substrate's included, that compare with one. A shift is this line less the other, so that a positive one is a higher binding energy. Its initial-state part is the change in the depth of the shell's Kohn–Sham level without a hole, and its final-state part is the rest, which is negative where the hole is better screened. Satellites, multiplets and vibrations are left out.", "method": "Plane-wave PAW DFT in VASP 6.6.1, in r²SCAN, HSE06 and PBEsol, all on that one structure, with a cutoff of 450 eV, real-space projectors, Gaussian smearing of 0.05 eV, the Γ point, and the Coulomb kernel cut off across the vacuum. The PAW files are O, Hf_sv_GW, H, Si_GW and I. Each energy is the difference of two self-consistent total energies, with and without the hole (ΔSCF). The hole is spherical and has no spin, and the rest of the core is frozen. The runs have no spin. The electron leaves the slab. Our own classical correction turns the thin slab, with a hole in every cell, into a thick solid with one hole. It treats the hole as a charge in a layered dielectric (after Komsa and Pasquarello, Phys. Rev. Lett. 110, 095505, 2013), whose permittivity is the slab's own answer to a field in r²SCAN. With a hole the bands' fillings are held, with few or no empty bands, so VASP's warnings of too few bands and of their order are expected. The energy is minimised until a step gains under 3 meV, or for at most 16 steps (twice, if those still gain over 30), in PBEsol from the ground state's orbitals, and then in each other functional from the last one's. That aims at the state which grows out of the ground state, though where the hole pulls an empty level down, electrons can drift into it. Charges are Bader's, from critic2, and count the hole's own. They're only a rough guide to a shift, since a hole makes its atom's basin swell, and the border between two atoms of one element moves easily. So a species' gain of Bader electrons overstates what the hole draws from the slab, most of all where its atom is bonded to the surface. A bond here is a distance within about 0.4 Å of the sum of two covalent radii.", "scale": "The calculation gives only differences, so each functional is made to match one measured line of each element, which no shift depends on: Si 2p3/2 at 107.1 eV in SiH4 gas (our estimate from the 107.3 eV that Ozaki et al., 2016 give for Si 2p, which we take for the doublet's centre); I 3d5/2 at 627.56 eV in HI gas (as given by Beach, 1985); Hf 4f7/2 at 14.2 eV from the Fermi level in hafnium (as given by the X-Ray Data Booklet), with HSE06 made to match r²SCAN on HfCl4 gas instead; O 1s at 539.9 eV in H2O gas (as given by Ozaki et al., 2016). ", "known_errors": "Our lab check was on OH, water and small molecules on oxides, half of them on TiO₂. r²SCAN missed 14 measured shifts between two lines of one element in one sample by 0.30 eV on average, or 11% of their mean size (HSE06 by 0.31 eV and PBEsol by 0.29 eV), and by 1.1 at most, and had the right sign in 14 of the 14 of 0.2 eV or more. It missed 4 distances between lines of unlike elements by 0.34 eV on average, or 0.16% (HSE06 by 0.26 eV and PBEsol by 0.53 eV), and by 0.5 at most. That met our own marks. It had no case like this one, with such a species on this sort of substrate, so these values' errors may be larger. A transition metal's own line in a compound is less sure: r²SCAN missed 6 measured shifts of Ti, Cr, Fe and Co between gases by 0.45 eV on average, or 18% (HSE06 by 0.30 eV). The scale of Hf is set in a metallic crystal, and carries over to other materials less well. On such scales r²SCAN's binding energies of gases were off from measurements by -0.1 to +0.1 eV for Sn, -1.2 to -0.3 eV for Ti, -1.1 to -0.3 eV for Cr, +0.3 to +0.4 eV for Fe and +0.2 to +0.9 eV for Co (at most 0.3%), and no other element was tested. A distance between such a line and another element's has that error too, and shifts between like compounds should be surer. On the molecules by which we chose the PAW files, r²SCAN's shifts differed on average from those of all-electron PySCF, whose whole core relaxes, by 0.18 eV for Si (7%; 6 molecules; 0.11 eV in the final-state part alone), 0.05 eV for I (1%; 3 molecules; 0.32 eV in the final-state part alone), 0.04 eV for Hf (2%; 3 molecules; 0.25 eV in the final-state part alone) and 0.03 eV for O (2%; 8 molecules; 0.05 eV in the final-state part alone). In tests on a few insulators and semiconductors, a line moved by 0.03 eV on average and 0.16 at most with the holes twice as far apart, at the same coverage (21 holes, in PBEsol); by 0.03 eV on average and 0.10 at most with a thicker slab (9 holes, in PBEsol); by 0.01 eV on average and 0.08 at most with a finer k-mesh (15 holes, in PBEsol); by 0.03 eV on average and 0.13 at most with a cutoff of 600 eV and exact projectors (9 holes, in r²SCAN). Between our thin slabs of one compound, the distance of the substrate's own lines from each other varies by up to about 0.4 eV (0.7 in SrTiO₃). No shift of a surface species from a free molecule was checked against measurements, and such a one also has the error of the face's vacuum level. The lines are for this coverage, and include the field of the species in the other cells. In three PBEsol tests outside metals, a quarter of the coverage moved a line by 0.14 to 0.37 eV, or 14 to 27% of the species' change to the vacuum level. A line also depends on its structure: bonds 0.02 Å shorter moved one molecule's Hf 4f by 0.22 eV.", "substrate": {"about": "Its own lines are of a hole on one atom near the clean slab's middle, which is only 6 Å under its outermost atoms, moved by their initial-state shifts to the mean of that element's atoms there.", "binding_energy_eV": {"Hf 4f7/2": {"r²SCAN": 20.53, "HSE06": 20.5, "PBEsol": 20.19}, "O 1s": {"r²SCAN": 534.35, "HSE06": 534.35, "PBEsol": 534.51}}, "standard_deviation_of_those_atoms'_levels_in_r²SCAN_eV": {"Hf": 0.2, "O": 0.3}, "electronic_permittivity_in_the_slab's_middle_in_r²SCAN": 4.4, "change_of_the_vacuum_level_from_the_clean_face's_in_r²SCAN_eV": 0.5}, "lines": [{"line": "Si 2p3/2", "atom": "Si1", "which_is": "Si in I3Si, bonded to 3 I, and to O of the surface", "atoms_like_it_with_itself": 1, "bond_lengths_ang": {"I": [2.45, 2.46, 2.48], "surface O": [1.61]}, "height_over_the_clean_face's_outermost_heavy_atom_ang": 0.2, "binding_energy_eV": {"r²SCAN": 106.87, "HSE06": 107.02, "PBEsol": 106.7}, "shifts": [{"from": "free SiI4's Si bonded to 4 I", "eV": {"r²SCAN": -1.93, "HSE06": -1.88, "PBEsol": -2.02}, "initial-state_part_in_r²SCAN_eV": -1.13, "final-state_part_in_r²SCAN_eV": -0.8}], "in_r²SCAN": {"bader_charge_without_and_with_the_hole_e": [2.31, 1.19], "species'_gain_of_bader_electrons_with_the_hole": 0.3, "correction_for_the_hole's_images_already_included_eV": 2.95}}, {"line": "I 3d5/2", "atom": "I2", "which_is": "I, bonded to Hf of the surface", "atoms_like_it_with_itself": 1, "bond_lengths_ang": {"surface Hf": [3.18]}, "hydrogen_bonds": ["accepted from O, 2.78 Å from the H"], "height_over_the_clean_face's_outermost_heavy_atom_ang": -1.0, "binding_energy_eV": {"r²SCAN": 622.86, "HSE06": 622.88, "PBEsol": 622.93}, "shifts": [{"from": "free SiI4's I bonded to Si", "eV": {"r²SCAN": -3.65, "HSE06": -3.65, "PBEsol": -3.58}, "initial-state_part_in_r²SCAN_eV": -2.51, "final-state_part_in_r²SCAN_eV": -1.14}], "in_r²SCAN": {"bader_charge_without_and_with_the_hole_e": [-0.69, 0.03], "species'_gain_of_bader_electrons_with_the_hole": 0.19, "correction_for_the_hole's_images_already_included_eV": 2.77}}, {"line": "I 3d5/2", "atom": "I3", "which_is": "I in I3Si, bonded to Si", "atoms_like_it_with_itself": 3, "bond_lengths_ang": {"Si": [2.45]}, "height_over_the_clean_face's_outermost_heavy_atom_ang": 0.1, "binding_energy_eV": {"r²SCAN": 624.78, "HSE06": 624.81, "PBEsol": 624.72}, "shifts": [{"from": "free SiI4's I bonded to Si", "eV": {"r²SCAN": -1.74, "HSE06": -1.72, "PBEsol": -1.79}, "initial-state_part_in_r²SCAN_eV": -0.72, "final-state_part_in_r²SCAN_eV": -1.02}], "in_r²SCAN": {"bader_charge_without_and_with_the_hole_e": [-0.49, 0.07], "species'_gain_of_bader_electrons_with_the_hole": 0.15, "range_of_the_like_atoms'_initial-state_shifts_from_this_one_eV": [-0.16, 0.0], "correction_for_the_hole's_images_already_included_eV": 2.93}}, {"line": "Hf 4f7/2", "atom": "Hf4", "which_is": "surface Hf bonded to 6 O, and to I of the species", "atoms_like_it_with_itself": 1, "bond_lengths_ang": {"O": [2.01, 2.05, 2.06, 2.12, 2.2, 2.42], "species I": [3.18]}, "height_over_the_clean_face's_outermost_heavy_atom_ang": -3.2, "binding_energy_eV": {"r²SCAN": 20.84, "HSE06": 20.83, "PBEsol": 20.46}, "shifts": [{"from": "the substrate's own line", "eV": {"r²SCAN": 0.31, "HSE06": 0.34, "PBEsol": 0.28}, "initial-state_part_in_r²SCAN_eV": 0.39, "final-state_part_in_r²SCAN_eV": -0.08}], "in_r²SCAN": {"bader_charge_without_and_with_the_hole_e": [2.6, 2.69], "correction_for_the_hole's_images_already_included_eV": 2.59}}, {"line": "O 1s", "atom": "O5", "which_is": "surface O bonded to Hf, and to Si of the species", "atoms_like_it_with_itself": 1, "bond_lengths_ang": {"Hf": [2.14], "species Si": [1.61]}, "hydrogen_bonds": ["accepted from O, 1.66 Å from the H"], "height_over_the_clean_face's_outermost_heavy_atom_ang": -1.0, "binding_energy_eV": {"r²SCAN": 535.79, "HSE06": 535.76, "PBEsol": 535.82}, "shifts": [{"from": "the substrate's own line", "eV": {"r²SCAN": 1.44, "HSE06": 1.41, "PBEsol": 1.31}, "initial-state_part_in_r²SCAN_eV": 1.03, "final-state_part_in_r²SCAN_eV": 0.41}], "in_r²SCAN": {"bader_charge_without_and_with_the_hole_e": [-1.51, -0.89], "correction_for_the_hole's_images_already_included_eV": 2.85}}, {"line": "O 1s", "atom": "O6", "which_is": "surface O bonded to 2 H and Hf", "atoms_like_it_with_itself": 1, "bond_lengths_ang": {"H": [0.96, 1.0], "Hf": [2.25]}, "hydrogen_bonds": ["donated to O, 1.66 Å from the H"], "height_over_the_clean_face's_outermost_heavy_atom_ang": -0.1, "binding_energy_eV": {"r²SCAN": 538.51, "HSE06": 538.54, "PBEsol": 538.35}, "shifts": [{"from": "the substrate's own line", "eV": {"r²SCAN": 4.16, "HSE06": 4.19, "PBEsol": 3.84}, "initial-state_part_in_r²SCAN_eV": 2.36, "final-state_part_in_r²SCAN_eV": 1.8}], "in_r²SCAN": {"bader_charge_without_and_with_the_hole_e": [-1.32, null], "correction_for_the_hole's_images_already_included_eV": 2.87}}], "agreement_of_the_functionals": {"shifts_whose_sign_they_agree_on": 6, "shifts_whose_sign_they_disagree_on": 0, "their_mean_span": "0.14 eV, or 6% of the shifts' mean size"}, "clean_face's_top_atoms'_binding_energies_in_r²SCAN_eV": ["O bonded to H and 2 Hf, 2.6 Å deep: 535.39", "O bonded to H and 2 Hf, 1.3 Å deep: 536.52", "Hf bonded to 6 O, 3.3 Å deep: 20.79", "O bonded to H and Hf, 1.5 Å deep: 535.20", "Hf bonded to 7 O, 3.3 Å deep: 20.74", "O bonded to 3 Hf, 3.4 Å deep: 534.43", "O bonded to 4 Hf, 3.5 Å deep: 533.94", "O bonded to 4 Hf, 3.2 Å deep: 534.44"], "structure": {"about": "In Å, with z along the outward normal. The atoms with lines are numbered, and the rest of the species and the slab's nearest atoms follow.", "cell_ang": [[11.045, 0.0, 0.0], [-0.301, 10.819, 0.0], [0.0, 0.0, 25.0]], "atoms": ["Si1 0.00 0.00 0.00", "I2 0.16 5.92 -1.22", "I3 0.48 2.40 -0.13", "Hf4 -0.76 3.84 -3.45", "O5 -0.98 -0.42 -1.21", "O6 -3.16 -1.66 -0.33", "I -1.15 -0.43 2.16", "I 2.14 -1.20 0.17", "H -2.87 -2.19 0.42", "H -2.34 -1.16 -0.63", "O -1.68 3.22 -5.13", "O 1.22 3.29 -3.42", "O 0.14 5.32 -4.57", "O -2.32 3.54 -2.04", "Hf -0.84 -0.59 -3.34", "O -2.21 5.47 -3.72", "Hf -4.21 -2.56 -2.10", "O -0.49 1.45 -3.74", "H -5.31 -0.36 -0.72", "O -5.38 -0.82 -1.56", "O -2.57 -1.71 -2.95", "H -2.53 6.59 -1.02", "O -3.48 6.53 -1.26", "H -2.35 2.84 -1.38", "O 1.18 -0.42 -3.11", "Hf 2.07 4.65 -4.77", "H -6.65 -3.23 -1.03", "Hf -3.81 4.96 -2.67", "Hf -1.23 6.74 -5.12", "Hf -1.01 1.47 -5.93", "O -7.59 -2.21 -2.93", "O -0.11 -2.47 -3.96"]}, "run_times": ["the ground state of a slab in VASP, in PBEsol and then r²SCAN and then HSE06, with its answer to a field (110 atoms): 2,445 s on 16 vCPUs (Intel Xeon).", "a core hole of a slab in VASP, in PBEsol and then r²SCAN and then HSE06, 6 runs (110 atoms): 1,293 to 1,850 s each on 16 vCPUs (AMD EPYC)."]}